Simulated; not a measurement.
{"formula": "SrCaCuF6", "space_group": "C2/c", "property": "electric field gradients and quadrupole couplings", "method": {"name": "r²SCAN+U (U = 3 eV on Cu)", "program": "dft", "known_error": "In our tests on 74 crystals, none a known magnet or with a U, 83 quadrupole couplings lay typically 10% from the measured ones, but small ones can be far off, and in four salts with nearly degenerate d orbitals Fe's Mössbauer splittings were mostly 1.6 to 3 times too large."}, "notes": ["The gradients are for atoms at rest. Vzz is the tensor's principal value of largest size. A coupling is the size of eQVzz/h, for the isotope's tabulated quadrupole moment Q (Stone, IAEA, INDC(NDS)-0833, 2021). A site's number counts its element's sites in the structure's order.", "The gradients are those of the magnetic state, whose order, uneven filling of the orbitals or slight distortion can give a site a gradient or an asymmetry that the structure's symmetry forbids. Where it makes a site's atoms differ, the largest is given. An NQR line leaves out the hyperfine field of that order, which would split it.", "The remaining notes are on the crystal's structure and ground state.", "In our tests on five chlorides and bromides, the gap in r²SCAN with a U was up to 1.5 eV too narrow. We have tested no fluoride, whose gap may be several eV too narrow.", "r²SCAN+U can choose the wrong magnetic order, or give one to a crystal that really has none.", "With a U, an order of the d orbitals can distort a crystal far more than it really does."], "caution": "The crystal's structure or ground state is in some doubt; see the notes after the results.", "structure": {"cell": {"a": 5.478, "b": 9.878, "c": 10.265, "beta": 91.49}, "sites": [["Sr", "4a", 0, 0, 0], ["Ca", "4e", 0, 0.3345, 0.25], ["Cu", "4e", 0, 0.6633, 0.25], ["F", "8f", 0.1464, 0.4925, 0.6371], ["F", "8f", 0.1518, 0.1845, 0.6349], ["F", "8f", 0.2055, 0.1659, 0.1468]], "relaxed_in": "r²SCAN+U (U = 3 eV on Cu)", "starting_structure": "a calculated one from the Alexandria database"}, "values": {"sites": {"Sr": {"Vzz_1e21_V_per_m2": 3.16, "asymmetry": 0.63, "isotope": "87Sr", "quadrupole_coupling_size_MHz": 23.3, "highest_NQR_line_MHz": 3.76}, "Ca": {"Vzz_1e21_V_per_m2": 2.48, "asymmetry": 0.35, "isotope": "43Ca", "quadrupole_coupling_size_MHz": 2.44, "highest_NQR_line_MHz": 0.517}, "Cu": {"Vzz_1e21_V_per_m2": 29.8, "asymmetry": 0.04, "Vzz_axis": "towards a neighbouring F", "isotope": "63Cu", "quadrupole_coupling_size_MHz": 159, "highest_NQR_line_MHz": 79.4}, "F1": {"Vzz_1e21_V_per_m2": 4.28, "asymmetry": 0.56}, "F2": {"Vzz_1e21_V_per_m2": 4.43, "asymmetry": 0.44}, "F3": {"Vzz_1e21_V_per_m2": 8.05, "asymmetry": 0.34}}}, "ground_state": {"method": "r²SCAN+U", "program": "dft", "energy_above_hull_meV_per_atom": 96, "magnetic_order": "ferromagnetic", "kind_of_order_is_decided_in_this_method": false}, "notes_on_the_results": {"notes": ["By Löwdin's projections, Cu's d orbitals hold 9.14 electrons, and dxy + dx²−y² − (dxz + dyz)/2 − dz² is +0.82, with z along the axis of Vzz. These counts move charge from anions to cations, so they compare only between sites with like neighbours, and to about 0.03 electron. A positive imbalance makes Vzz more positive, but uneven p orbitals, which aren't counted, often outweigh it.", "The remaining notes are on the crystal's structure and ground state.", "The crystal's relaxation began in space group P-31c with 18 atoms in the primitive cell, and didn't keep that symmetry.", "The magnetic order is undecided, since the lowest states are too close to rank with confidence.", "The gap depends on the order: in r²SCAN+U and on the same k-points, another state, with opposed spins and no net moment, has a gap that is 0.09 eV wider.", "The electrons with a U may settle in several states, and this is the lowest that a search found in this cell."]}, "run_times": {"this_property": ["r²SCAN+U single point with electric field gradients (18 atoms, 144 k-points, spin-polarised): 33 s on 16 vCPUs (AMD EPYC).", "r²SCAN+U single point (18 atoms, 144 k-points, spin-polarised): 35 s on 16 vCPUs (AMD EPYC).", "Together these used 18 vCPU-minutes."]}}